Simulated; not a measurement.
{"series": "A film of tetragonal (P4mm) PbTiO₃ (001), 11 cation planes thick, at the polar bulk's lattice, between O-ended RuO₂(110) electrodes", "what_changes": "the film's endings", "about": "These values are gathered from the members' own records, and the series may have further members that aren't given here. A pair of members is compared in the methods that have both. The methods disagree on it if two put it in opposite orders, each by more than any stated margin, and it's otherwise too close to tell if one is within that margin. Signs are counted likewise. A percentage is null where the mean size is within the margin. Agreement between methods doesn't show that they're right.", "quantities": [{"quantity": "the electron barrier at the top electrode, with the polarisation pointing towards it, with HSE06's band edges, in eV", "methods_and_checks": ["Each is a shorted, periodic stack at 0 K, relaxed in r²SCAN+rVV10 in VASP from one domain, with interfaces that the learned potential PET-MAD proposed. The other methods are single points on that structure. The electrodes are strained onto the film, by amounts and in cells that can differ between members. An alloy is one ordered arrangement. A stack with an electrode of pure Fe, Co or Ni has collinear spin, and any other has no spin, even if it's magnetic. A barrier is the distance from the Fermi level to the film's band edge, extrapolated to its outermost cations along the straight line of the electrostatic potential at its middle's atoms, whose slope is the field. In a polar (001) fluorite that line is fitted with a tail from each face, which falls to 31% a plane, so its field is the one that the middle would have without the faces' distortions. The values with HSE06's edges are r²SCAN+rVV10's, moved by HSE06's shift of the edge in the film's bulk, so for one bulk their changes are r²SCAN+rVV10's own. These ideal interfaces miss our marks against measured ones, which are rough, oxidised and full of defects. Our 52 barriers with HSE06's edges are a mean of 0.6 eV (28%) off, counting three that we couldn't calculate as wholly wrong, and their changes between electrodes 0.47 eV (94%), with 71% of signs right. In GaN the Fermi level always came out too near the valence band, by up to 1.2 eV. In our own tests, HSE06 in the whole stack differed from its edges alone by a mean of 0.15 eV, and by up to 0.7 (25%). An electrode twice as thick moved two stacks' barriers by up to 0.07 eV (3%), and Quantum ESPRESSO matched VASP's PBEsol barriers to a mean of 0.01 eV (under 1%). Faces of nearly the same energy can have very different barriers, and the search can miss a lower one. Between HfO₂, Hf₀.₅Zr₀.₅O₂ and ZrO₂ on one electrode, beyond the usual shift between those films, 30% of the barriers differed by over 0.25 eV (14% of their mean), and the worst by 2.5 eV, which can reverse the change on switching. So such a difference may come from the face that was found, and not from the film or electrode."], "members": [{"member": "ending in PbO", "HSE06's edges on r²SCAN+rVV10's line-up": 1.19}, {"member": "ending in TiO₂", "note": "The film is reconstructed at the face that the polarisation points towards, which can move a barrier by several tenths of an eV. It has doubts on carriers that may spill into the film in r²SCAN+rVV10.", "HSE06's edges on r²SCAN+rVV10's line-up": 1.62}]}, {"quantity": "the electron barrier at the top electrode, with the polarisation pointing towards it, in eV", "methods_and_checks": ["Each is a shorted, periodic stack at 0 K, relaxed in r²SCAN+rVV10 in VASP from one domain, with interfaces that the learned potential PET-MAD proposed. The other methods are single points on that structure. The electrodes are strained onto the film, by amounts and in cells that can differ between members. An alloy is one ordered arrangement. A stack with an electrode of pure Fe, Co or Ni has collinear spin, and any other has no spin, even if it's magnetic. A barrier is the distance from the Fermi level to the film's band edge, extrapolated to its outermost cations along the straight line of the electrostatic potential at its middle's atoms, whose slope is the field. In a polar (001) fluorite that line is fitted with a tail from each face, which falls to 31% a plane, so its field is the one that the middle would have without the faces' distortions. These ideal interfaces miss our marks against measured ones, which are rough, oxidised and full of defects. Our 52 barriers with HSE06's edges are a mean of 0.6 eV (28%) off, counting three that we couldn't calculate as wholly wrong, and their changes between electrodes 0.47 eV (94%), with 71% of signs right. In GaN the Fermi level always came out too near the valence band, by up to 1.2 eV. In our own tests, HSE06 in the whole stack differed from its edges alone by a mean of 0.15 eV, and by up to 0.7 (25%). An electrode twice as thick moved two stacks' barriers by up to 0.07 eV (3%), and Quantum ESPRESSO matched VASP's PBEsol barriers to a mean of 0.01 eV (under 1%). Faces of nearly the same energy can have very different barriers, and the search can miss a lower one. Between HfO₂, Hf₀.₅Zr₀.₅O₂ and ZrO₂ on one electrode, beyond the usual shift between those films, 30% of the barriers differed by over 0.25 eV (14% of their mean), and the worst by 2.5 eV, which can reverse the change on switching. So such a difference may come from the face that was found, and not from the film or electrode."], "members": [{"member": "ending in PbO", "r²SCAN+rVV10": 0.67, "PBEsol": 0.48, "LDA": 0.43, "RPBE": 0.5, "TASK": 0.77}, {"member": "ending in TiO₂", "note": "The film is reconstructed at the face that the polarisation points towards, which can move a barrier by several tenths of an eV. It has doubts on carriers that may spill into the film in r²SCAN+rVV10.", "r²SCAN+rVV10": 1.1, "PBEsol": 0.81, "LDA": 0.77, "RPBE": 0.87, "TASK": 1.29}], "agreement": {"margin": 0.05, "all methods": {"on_each_member's_sign": {"agree": 2, "disagree": 0}, "on_each_pair's_order": {"agree": 1, "disagree": 0}}, "PBEsol against r²SCAN+rVV10": {"on_each_member's_sign": {"agree": 2, "disagree": 0}, "on_each_pair's_order": {"agree": 1, "disagree": 0}, "mean_difference": -0.24, "mean_absolute_difference_as_percent_of_the_mean_size": 27.1, "mean_absolute_difference_in_changes_between_members_as_percent_of_their_mean_size": 23.3}, "LDA against r²SCAN+rVV10": {"on_each_member's_sign": {"agree": 2, "disagree": 0}, "on_each_pair's_order": {"agree": 1, "disagree": 0}, "mean_difference": -0.285, "mean_absolute_difference_as_percent_of_the_mean_size": 32.2, "mean_absolute_difference_in_changes_between_members_as_percent_of_their_mean_size": 20.9}, "RPBE against r²SCAN+rVV10": {"on_each_member's_sign": {"agree": 2, "disagree": 0}, "on_each_pair's_order": {"agree": 1, "disagree": 0}, "mean_difference": -0.2, "mean_absolute_difference_as_percent_of_the_mean_size": 22.6, "mean_absolute_difference_in_changes_between_members_as_percent_of_their_mean_size": 14.0}, "TASK against r²SCAN+rVV10": {"on_each_member's_sign": {"agree": 2, "disagree": 0}, "on_each_pair's_order": {"agree": 1, "disagree": 0}, "mean_difference": 0.145, "mean_absolute_difference_as_percent_of_the_mean_size": 16.4, "mean_absolute_difference_in_changes_between_members_as_percent_of_their_mean_size": 20.9}}}, {"quantity": "the electron barrier at the top electrode, with the polarisation pointing away from it, with HSE06's band edges, in eV", "methods_and_checks": ["Each is a shorted, periodic stack at 0 K, relaxed in r²SCAN+rVV10 in VASP from one domain, with interfaces that the learned potential PET-MAD proposed. The other methods are single points on that structure. The electrodes are strained onto the film, by amounts and in cells that can differ between members. An alloy is one ordered arrangement. A stack with an electrode of pure Fe, Co or Ni has collinear spin, and any other has no spin, even if it's magnetic. A barrier is the distance from the Fermi level to the film's band edge, extrapolated to its outermost cations along the straight line of the electrostatic potential at its middle's atoms, whose slope is the field. In a polar (001) fluorite that line is fitted with a tail from each face, which falls to 31% a plane, so its field is the one that the middle would have without the faces' distortions. The values with HSE06's edges are r²SCAN+rVV10's, moved by HSE06's shift of the edge in the film's bulk, so for one bulk their changes are r²SCAN+rVV10's own. These ideal interfaces miss our marks against measured ones, which are rough, oxidised and full of defects. Our 52 barriers with HSE06's edges are a mean of 0.6 eV (28%) off, counting three that we couldn't calculate as wholly wrong, and their changes between electrodes 0.47 eV (94%), with 71% of signs right. In GaN the Fermi level always came out too near the valence band, by up to 1.2 eV. In our own tests, HSE06 in the whole stack differed from its edges alone by a mean of 0.15 eV, and by up to 0.7 (25%). An electrode twice as thick moved two stacks' barriers by up to 0.07 eV (3%), and Quantum ESPRESSO matched VASP's PBEsol barriers to a mean of 0.01 eV (under 1%). Faces of nearly the same energy can have very different barriers, and the search can miss a lower one. Between HfO₂, Hf₀.₅Zr₀.₅O₂ and ZrO₂ on one electrode, beyond the usual shift between those films, 30% of the barriers differed by over 0.25 eV (14% of their mean), and the worst by 2.5 eV, which can reverse the change on switching. So such a difference may come from the face that was found, and not from the film or electrode."], "members": [{"member": "ending in PbO", "HSE06's edges on r²SCAN+rVV10's line-up": 1.69}, {"member": "ending in TiO₂", "note": "The film is reconstructed at the face that the polarisation points towards, which can move a barrier by several tenths of an eV. It has doubts on carriers that may spill into the film in r²SCAN+rVV10.", "HSE06's edges on r²SCAN+rVV10's line-up": 2.25}]}, {"quantity": "the electron barrier at the top electrode, with the polarisation pointing away from it, in eV", "methods_and_checks": ["Each is a shorted, periodic stack at 0 K, relaxed in r²SCAN+rVV10 in VASP from one domain, with interfaces that the learned potential PET-MAD proposed. The other methods are single points on that structure. The electrodes are strained onto the film, by amounts and in cells that can differ between members. An alloy is one ordered arrangement. A stack with an electrode of pure Fe, Co or Ni has collinear spin, and any other has no spin, even if it's magnetic. A barrier is the distance from the Fermi level to the film's band edge, extrapolated to its outermost cations along the straight line of the electrostatic potential at its middle's atoms, whose slope is the field. In a polar (001) fluorite that line is fitted with a tail from each face, which falls to 31% a plane, so its field is the one that the middle would have without the faces' distortions. These ideal interfaces miss our marks against measured ones, which are rough, oxidised and full of defects. Our 52 barriers with HSE06's edges are a mean of 0.6 eV (28%) off, counting three that we couldn't calculate as wholly wrong, and their changes between electrodes 0.47 eV (94%), with 71% of signs right. In GaN the Fermi level always came out too near the valence band, by up to 1.2 eV. In our own tests, HSE06 in the whole stack differed from its edges alone by a mean of 0.15 eV, and by up to 0.7 (25%). An electrode twice as thick moved two stacks' barriers by up to 0.07 eV (3%), and Quantum ESPRESSO matched VASP's PBEsol barriers to a mean of 0.01 eV (under 1%). Faces of nearly the same energy can have very different barriers, and the search can miss a lower one. Between HfO₂, Hf₀.₅Zr₀.₅O₂ and ZrO₂ on one electrode, beyond the usual shift between those films, 30% of the barriers differed by over 0.25 eV (14% of their mean), and the worst by 2.5 eV, which can reverse the change on switching. So such a difference may come from the face that was found, and not from the film or electrode."], "members": [{"member": "ending in PbO", "r²SCAN+rVV10": 1.17, "PBEsol": 0.93, "LDA": 0.88, "RPBE": 0.99, "TASK": 1.46}, {"member": "ending in TiO₂", "note": "The film is reconstructed at the face that the polarisation points towards, which can move a barrier by several tenths of an eV. It has doubts on carriers that may spill into the film in r²SCAN+rVV10.", "r²SCAN+rVV10": 1.73, "PBEsol": 1.39, "LDA": 1.34, "RPBE": 1.48, "TASK": 2.03}], "agreement": {"margin": 0.05, "all methods": {"on_each_member's_sign": {"agree": 2, "disagree": 0}, "on_each_pair's_order": {"agree": 1, "disagree": 0}}, "PBEsol against r²SCAN+rVV10": {"on_each_member's_sign": {"agree": 2, "disagree": 0}, "on_each_pair's_order": {"agree": 1, "disagree": 0}, "mean_difference": -0.29, "mean_absolute_difference_as_percent_of_the_mean_size": 20.0, "mean_absolute_difference_in_changes_between_members_as_percent_of_their_mean_size": 17.9}, "LDA against r²SCAN+rVV10": {"on_each_member's_sign": {"agree": 2, "disagree": 0}, "on_each_pair's_order": {"agree": 1, "disagree": 0}, "mean_difference": -0.34, "mean_absolute_difference_as_percent_of_the_mean_size": 23.4, "mean_absolute_difference_in_changes_between_members_as_percent_of_their_mean_size": 17.9}, "RPBE against r²SCAN+rVV10": {"on_each_member's_sign": {"agree": 2, "disagree": 0}, "on_each_pair's_order": {"agree": 1, "disagree": 0}, "mean_difference": -0.215, "mean_absolute_difference_as_percent_of_the_mean_size": 14.8, "mean_absolute_difference_in_changes_between_members_as_percent_of_their_mean_size": 12.5}, "TASK against r²SCAN+rVV10": {"on_each_member's_sign": {"agree": 2, "disagree": 0}, "on_each_pair's_order": {"agree": 1, "disagree": 0}, "mean_difference": 0.295, "mean_absolute_difference_as_percent_of_the_mean_size": 20.3, "mean_absolute_difference_in_changes_between_members_as_percent_of_their_mean_size": 1.8}}}, {"quantity": "the upward polarisation in the film's middle, as a share of the bulk's at the same strain, after relaxing from the upward state", "methods_and_checks": ["Each is a shorted, periodic stack at 0 K, relaxed in r²SCAN+rVV10 in VASP from one domain, with interfaces that the learned potential PET-MAD proposed. The other methods are single points on that structure. The electrodes are strained onto the film, by amounts and in cells that can differ between members. An alloy is one ordered arrangement. A stack with an electrode of pure Fe, Co or Ni has collinear spin, and any other has no spin, even if it's magnetic. The barriers' changes on switching also miss our mark. Eight are a mean of 0.7 eV (130%) from measured ones, which is worse than guessing no change. SrRuO₃'s screening length on BaTiO₃ is 2.1 and 3.4 times two measured ones. An electrode twice as thick moved two stacks' changes by 0.05 eV (14 and 10%). Faces of nearly the same energy can have very different barriers, and the search can miss a lower one. Between HfO₂, Hf₀.₅Zr₀.₅O₂ and ZrO₂ on one electrode, beyond the usual shift between those films, 30% of the barriers differed by over 0.25 eV (14% of their mean), and the worst by 2.5 eV, which can reverse the change on switching. So such a difference may come from the face that was found, and not from the film or electrode."], "members": [{"member": "ending in PbO", "r²SCAN+rVV10": 0.88}, {"member": "ending in TiO₂", "note": "The film is reconstructed at the face that the polarisation points towards, which can move a barrier by several tenths of an eV. It has doubts on carriers that may spill into the film in r²SCAN+rVV10.", "r²SCAN+rVV10": 0.8}]}, {"quantity": "the top electrode's electron barrier with the polarisation pointing away from it, less that with it pointing towards it, in eV", "methods_and_checks": ["Each is a shorted, periodic stack at 0 K, relaxed in r²SCAN+rVV10 in VASP from one domain, with interfaces that the learned potential PET-MAD proposed. The other methods are single points on that structure. The electrodes are strained onto the film, by amounts and in cells that can differ between members. An alloy is one ordered arrangement. A stack with an electrode of pure Fe, Co or Ni has collinear spin, and any other has no spin, even if it's magnetic. A barrier is the distance from the Fermi level to the film's band edge, extrapolated to its outermost cations along the straight line of the electrostatic potential at its middle's atoms, whose slope is the field. In a polar (001) fluorite that line is fitted with a tail from each face, which falls to 31% a plane, so its field is the one that the middle would have without the faces' distortions. A cubic electrode on a perovskite starts from one registry in both polarities, and otherwise each polarity has its own lowest interfaces. A change in their bonding can outweigh the imperfect screening, and reverse the sign. The barriers' changes on switching also miss our mark. Eight are a mean of 0.7 eV (130%) from measured ones, which is worse than guessing no change. SrRuO₃'s screening length on BaTiO₃ is 2.1 and 3.4 times two measured ones. An electrode twice as thick moved two stacks' changes by 0.05 eV (14 and 10%). Faces of nearly the same energy can have very different barriers, and the search can miss a lower one. Between HfO₂, Hf₀.₅Zr₀.₅O₂ and ZrO₂ on one electrode, beyond the usual shift between those films, 30% of the barriers differed by over 0.25 eV (14% of their mean), and the worst by 2.5 eV, which can reverse the change on switching. So such a difference may come from the face that was found, and not from the film or electrode."], "members": [{"member": "ending in PbO", "r²SCAN+rVV10": 0.5, "PBEsol": 0.46, "LDA": 0.45, "RPBE": 0.49, "TASK": 0.68}, {"member": "ending in TiO₂", "note": "The film is reconstructed at the face that the polarisation points towards, which can move a barrier by several tenths of an eV. It has doubts on carriers that may spill into the film in r²SCAN+rVV10.", "r²SCAN+rVV10": 0.63, "PBEsol": 0.58, "LDA": 0.58, "RPBE": 0.6, "TASK": 0.74}], "agreement": {"margin": 0.05, "all methods": {"on_each_member's_sign": {"agree": 2, "disagree": 0}, "on_each_pair's_order": {"agree": 1, "disagree": 0}}, "PBEsol against r²SCAN+rVV10": {"on_each_member's_sign": {"agree": 2, "disagree": 0}, "on_each_pair's_order": {"agree": 1, "disagree": 0}, "mean_difference": -0.045, "mean_absolute_difference_as_percent_of_the_mean_size": 8.0, "mean_absolute_difference_in_changes_between_members_as_percent_of_their_mean_size": 7.7}, "LDA against r²SCAN+rVV10": {"on_each_member's_sign": {"agree": 2, "disagree": 0}, "on_each_pair's_order": {"agree": 1, "disagree": 0}, "mean_difference": -0.05, "mean_absolute_difference_as_percent_of_the_mean_size": 8.8, "mean_absolute_difference_in_changes_between_members_as_percent_of_their_mean_size": 0.0}, "RPBE against r²SCAN+rVV10": {"on_each_member's_sign": {"agree": 2, "disagree": 0}, "on_each_pair's_order": {"agree": 1, "disagree": 0}, "mean_difference": -0.02, "mean_absolute_difference_as_percent_of_the_mean_size": 3.5, "mean_absolute_difference_in_changes_between_members_as_percent_of_their_mean_size": 15.4}, "TASK against r²SCAN+rVV10": {"on_each_member's_sign": {"agree": 2, "disagree": 0}, "on_each_pair's_order": {"agree": 1, "disagree": 0}, "mean_difference": 0.145, "mean_absolute_difference_as_percent_of_the_mean_size": 25.7, "mean_absolute_difference_in_changes_between_members_as_percent_of_their_mean_size": 53.8}}}, {"quantity": "the top electrode's effective screening length, in Å", "methods_and_checks": ["Each is a shorted, periodic stack at 0 K, relaxed in r²SCAN+rVV10 in VASP from one domain, with interfaces that the learned potential PET-MAD proposed. The other methods are single points on that structure. The electrodes are strained onto the film, by amounts and in cells that can differ between members. An alloy is one ordered arrangement. A stack with an electrode of pure Fe, Co or Ni has collinear spin, and any other has no spin, even if it's magnetic. A barrier is the distance from the Fermi level to the film's band edge, extrapolated to its outermost cations along the straight line of the electrostatic potential at its middle's atoms, whose slope is the field. In a polar (001) fluorite that line is fitted with a tail from each face, which falls to 31% a plane, so its field is the one that the middle would have without the faces' distortions. The effective screening length is ε₀ times the barrier's change on switching, over the displacement field's. A cubic electrode on a perovskite starts from one registry in both polarities, and otherwise each polarity has its own lowest interfaces. A change in their bonding can outweigh the imperfect screening, and reverse the sign. The barriers' changes on switching also miss our mark. Eight are a mean of 0.7 eV (130%) from measured ones, which is worse than guessing no change. SrRuO₃'s screening length on BaTiO₃ is 2.1 and 3.4 times two measured ones. An electrode twice as thick moved two stacks' changes by 0.05 eV (14 and 10%). Faces of nearly the same energy can have very different barriers, and the search can miss a lower one. Between HfO₂, Hf₀.₅Zr₀.₅O₂ and ZrO₂ on one electrode, beyond the usual shift between those films, 30% of the barriers differed by over 0.25 eV (14% of their mean), and the worst by 2.5 eV, which can reverse the change on switching. So such a difference may come from the face that was found, and not from the film or electrode."], "members": [{"member": "ending in PbO", "r²SCAN+rVV10": 0.028}, {"member": "ending in TiO₂", "note": "The film is reconstructed at the face that the polarisation points towards, which can move a barrier by several tenths of an eV. It has doubts on carriers that may spill into the film in r²SCAN+rVV10.", "r²SCAN+rVV10": 0.039}]}, {"quantity": "the field along the polarisation, in MV/cm", "methods_and_checks": ["Each is a shorted, periodic stack at 0 K, relaxed in r²SCAN+rVV10 in VASP from one domain, with interfaces that the learned potential PET-MAD proposed. The other methods are single points on that structure. The electrodes are strained onto the film, by amounts and in cells that can differ between members. An alloy is one ordered arrangement. A stack with an electrode of pure Fe, Co or Ni has collinear spin, and any other has no spin, even if it's magnetic. A barrier is the distance from the Fermi level to the film's band edge, extrapolated to its outermost cations along the straight line of the electrostatic potential at its middle's atoms, whose slope is the field. In a polar (001) fluorite that line is fitted with a tail from each face, which falls to 31% a plane, so its field is the one that the middle would have without the faces' distortions. A cubic electrode on a perovskite starts from one registry in both polarities, and otherwise each polarity has its own lowest interfaces. A change in their bonding can outweigh the imperfect screening, and reverse the sign. The barriers' changes on switching also miss our mark. Eight are a mean of 0.7 eV (130%) from measured ones, which is worse than guessing no change. SrRuO₃'s screening length on BaTiO₃ is 2.1 and 3.4 times two measured ones. An electrode twice as thick moved two stacks' changes by 0.05 eV (14 and 10%). Faces of nearly the same energy can have very different barriers, and the search can miss a lower one. Between HfO₂, Hf₀.₅Zr₀.₅O₂ and ZrO₂ on one electrode, beyond the usual shift between those films, 30% of the barriers differed by over 0.25 eV (14% of their mean), and the worst by 2.5 eV, which can reverse the change on switching. So such a difference may come from the face that was found, and not from the film or electrode."], "members": [{"member": "ending in PbO", "r²SCAN+rVV10": -2.4, "PBEsol": -2.17, "LDA": -2.16, "RPBE": -2.35, "TASK": -3.25}, {"member": "ending in TiO₂", "note": "The film is reconstructed at the face that the polarisation points towards, which can move a barrier by several tenths of an eV. It has doubts on carriers that may spill into the film in r²SCAN+rVV10.", "r²SCAN+rVV10": -2.96, "PBEsol": -2.72, "LDA": -2.7, "RPBE": -2.83, "TASK": -3.48}], "agreement": {"margin": 0.3, "all methods": {"on_each_member's_sign": {"agree": 2, "disagree": 0}, "on_each_pair's_order": {"agree": 0, "disagree": 0, "too_close_to_tell": 1}}, "PBEsol against r²SCAN+rVV10": {"on_each_member's_sign": {"agree": 2, "disagree": 0}, "on_each_pair's_order": {"agree": 1, "disagree": 0}, "mean_difference": 0.235, "mean_absolute_difference_as_percent_of_the_mean_size": 8.8, "mean_absolute_difference_in_changes_between_members_as_percent_of_their_mean_size": 1.8}, "LDA against r²SCAN+rVV10": {"on_each_member's_sign": {"agree": 2, "disagree": 0}, "on_each_pair's_order": {"agree": 1, "disagree": 0}, "mean_difference": 0.25, "mean_absolute_difference_as_percent_of_the_mean_size": 9.3, "mean_absolute_difference_in_changes_between_members_as_percent_of_their_mean_size": 3.6}, "RPBE against r²SCAN+rVV10": {"on_each_member's_sign": {"agree": 2, "disagree": 0}, "on_each_pair's_order": {"agree": 1, "disagree": 0}, "mean_difference": 0.09, "mean_absolute_difference_as_percent_of_the_mean_size": 3.4, "mean_absolute_difference_in_changes_between_members_as_percent_of_their_mean_size": 14.3}, "TASK against r²SCAN+rVV10": {"on_each_member's_sign": {"agree": 2, "disagree": 0}, "on_each_pair's_order": {"agree": 0, "disagree": 0, "too_close_to_tell": 1}, "mean_difference": -0.685, "mean_absolute_difference_as_percent_of_the_mean_size": 25.6, "mean_absolute_difference_in_changes_between_members_as_percent_of_their_mean_size": 58.9}}}]}